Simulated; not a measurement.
{"material": "amorphous Si₉₅Al₅ oxynitride with 50% N", "nominal_atomic_percent": {"Al": 1.94, "N": 30.62, "O": 30.62, "Si": 36.82}, "how_its_cells_were_made": "The learned potential PET-MAD-S 1.6 cooled 6 melts of about 98 atoms (starting temperature 4000 to 4300 K) at 87 to 94 K/ps, with its pressure corrected to DFT's, to 45% of their starting temperature, and then to 300 K in a few ps. VASP, in r²SCAN+rVV10 without spin, then relaxed each glass's atoms and volume at 0 K. Springs kept the hot anions from pairing. So fast a quench leaves more disorder than a real glass has, and the composition may really crystallise or unmix.", "cell": "Number 1 of 6. One cell's values scatter about the glass's.", "atoms_in_the_cell": {"Al": 2, "N": 30, "O": 30, "Si": 36}, "structure": {"method": "A learned potential's quench, last relaxed in r²SCAN+rVV10 by our DFT code.", "cubic_cell_side_angstrom": 10.593, "positions_angstrom": {"Al": [[0.79, 6.11, 7.88], [0.78, 8.98, 7.16]], "N": [[7.96, 7.65, 8.15], [7.97, 4.74, 1.68], [6.2, 8.23, 3.15], [10.26, 9.56, 8.68], [1.55, 4.69, 8.84], [1.06, 7.3, 6.59], [7.5, 2.15, 0.63], [10.16, 2.98, 5.47], [5.57, 3.72, 5.64], [7.59, 5.07, 9.82], [1.34, 6.4, 3.8], [8.08, 4.86, 6.92], [9.98, 3.55, 0.09], [7.09, 5.71, 4.22], [2.76, 8.74, 10.28], [3.38, 5.52, 5.62], [7.92, 3.25, 4.38], [7.89, 9.94, 6.95], [3.38, 1.83, 3.37], [3.66, 0.38, 5.96], [4.21, 8.13, 5.46], [9.94, 0.8, 0.34], [7.53, 10.31, 9.55], [5.45, 9.13, 7.56], [3.19, 4.58, 2.2], [5.99, 3.23, 2.96], [3.57, 6.64, 8.07], [8.1, 9.81, 1.61], [0.01, 8.65, 0.78], [5.35, 9.0, 0.64]], "O": [[1.53, 2.43, 1.37], [7.48, 7.4, 0.82], [2.65, 9.17, 7.62], [9.85, 5.66, 8.74], [1.35, 3.6, 3.7], [0.03, 9.78, 5.9], [0.97, 4.93, 6.15], [1.79, 6.57, 1.19], [10.0, 3.22, 8.07], [1.26, 7.33, 9.24], [7.38, 7.9, 5.48], [2.63, 2.89, 5.73], [5.82, 6.2, 6.67], [4.51, 0.16, 9.52], [3.8, 5.14, 10.18], [9.18, 0.77, 4.41], [6.44, 1.08, 5.13], [4.0, 9.77, 3.41], [5.56, 0.85, 2.01], [5.57, 5.65, 1.25], [6.03, 1.13, 7.76], [3.76, 7.16, 2.85], [1.25, 0.96, 4.55], [0.0, 9.68, 3.16], [8.15, 2.08, 6.86], [3.96, 3.95, 7.77], [3.19, 0.2, 1.16], [9.79, 2.46, 2.56], [8.83, 7.74, 3.15], [4.9, 3.09, 0.61]], "Si": [[6.97, 8.46, 6.91], [2.43, 3.1, 2.6], [2.81, 1.27, 4.93], [7.43, 7.39, 3.96], [4.55, 8.27, 3.71], [9.49, 8.94, 2.23], [3.94, 4.0, 6.15], [10.54, 2.28, 1.13], [8.55, 9.39, 8.44], [10.48, 9.95, 10.29], [7.16, 0.87, 6.62], [4.37, 4.6, 0.97], [8.13, 0.5, 0.41], [9.31, 2.35, 4.12], [6.0, 2.33, 1.53], [0.04, 4.14, 9.22], [4.05, 9.52, 6.53], [8.21, 5.9, 8.38], [2.79, 7.96, 8.76], [4.03, 9.79, 0.17], [7.31, 4.37, 3.18], [7.07, 5.87, 0.69], [8.27, 3.75, 0.29], [4.03, 0.5, 2.5], [1.43, 7.8, 0.29], [4.27, 6.7, 6.44], [6.31, 2.6, 4.55], [1.67, 6.29, 5.38], [1.09, 3.59, 5.27], [2.47, 6.17, 2.65], [5.89, 10.44, 8.74], [10.57, 10.53, 4.54], [3.2, 5.01, 8.74], [6.66, 8.69, 1.52], [6.72, 5.08, 5.84], [9.06, 3.38, 6.75]]}}, "density": {"method": "The volume that VASP's r²SCAN+rVV10 gave after the learned potential's quench.", "known_error": "It was 4% from the measured density (root mean square) in 45 oxide glasses and dense films.", "g_per_cm3": 2.75}, "thermal_conductivity": {"method": "Calculated by the harmonic theory of Allen and Feldman, in r²SCAN+rVV10 without spin, by our plane-wave PAW DFT code. That relaxed the cell's atoms again at its volume, to 0.003 eV/Å, and found its force constants by perturbation theory, at 500 eV and Γ. They were interpolated to 4×4×4 wavevectors, with the long-ranged forces of the Born charges. A mode's diffusivity sums its couplings to the others by the heat flux, and we gave that sum's delta function a Gaussian's standard deviation of 1.7 meV, which is four spacings of the lower half of the modes. The modes have Bose–Einstein statistics, and the structure is frozen at every temperature. Anharmonicity, the long free paths of sound waves, any electrons' heat and a film's interfaces are left out.", "known_error": "It usually reads low, and it failed its check on films. For about 55 bulk oxide glasses at room temperature, it gave a median 0.8 of the measured value, and 0.65 to 1.1 for eight in ten. About a quarter of those were measured as diffusivities, which we multiplied by our own heat capacities. For 19 oxide and nitride films the median was 0.8 too, but that range was 0.5 to 1.6, and it predicted the changes between one laboratory's films no better than assuming none. In–Zn and In–Ga–Zn oxides read 0.45 to 0.75, and no oxide of Hf or Zr could be checked. Other temperatures are nearly unchecked, and the cold values can be much lower still, as Si₃N₄'s was at 100 K.", "cautions": ["Some of these results are doubtful; see the notes after them."], "at_300_k_w_per_m_k": 1.16, "along_x_y_and_z_at_300_k_w_per_m_k": [1.1, 1.15, 1.24], "by_temperature_w_per_m_k": {"100 K": 0.461, "150 K": 0.718, "200 K": 0.911, "250 K": 1.06, "300 K": 1.16, "400 K": 1.31, "500 K": 1.4, "600 K": 1.46}, "notes_on_the_results": {"cautions": ["In this cell, halving or doubling the Gaussian changes the value at 100 K by 11%."]}}, "dielectric_response": {"method": "Perturbation theory in r²SCAN+rVV10 by our DFT code, on a shifted 2×2×2 mesh, with the ions' part from the harmonic modes at Γ. One soft mode can dominate that part in a cell.", "known_error": "These weren't themselves checked against measurements. In 356 oxide cells both constants were a median 2% above those of a method in VASP, whose static constant erred by about 25% against measured oxides. That one was 1.6 to 1.8 times too high for five of nine films with much La or Zr, and only 0.4 to 0.6 of the four highest measured constants, those of Nb₂O₅, SrTa₂O₆, LaLuO₃ and a bismuth borate.", "electronic_dielectric_constant": 3.18, "static_dielectric_constant": 6.64, "mean_born_charges_e": {"Al": 2.77, "N": -2.23, "O": -1.88, "Si": 3.27}}, "run_times": ["r²SCAN+rVV10 relaxation, perturbation theory with a field and Allen–Feldman sums in our DFT code (98 atoms): 326 s on 16 vCPUs (AMD EPYC)."]}